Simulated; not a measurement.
{"formula": "TlGeON", "space_group": "Pca2_1", "property": "refractive index and optical absorption", "method": {"name": "r²SCAN+rVV10 by independent particles, moved to HSE06's gap, without excitons, local fields, phonons or spin–orbit coupling", "program": "dft", "known_error": "In our tests on 54 crystals with direct gaps over 1.2 eV, it missed the refractive index measured below the gap by 3% on average, while Abbe numbers were about a quarter too high, and absorption near the edge was often only half the measured."}, "notes": ["Local fields would lower the index and the absorption most for light polarised perpendicular to its layers. In our tests on four layered semiconductors, that index less the one within the layers was 0.2 to 0.6 too high, so a large birefringence may be half the real one, and a small one many times too small or of the wrong sign. If p, d or f levels of Tl form a band edge, spin–orbit coupling mixes them, which can shrink the spread between polarisations.", "The onsets share the error of HSE06's gap. In our tests on 56 compounds of Tl, Pb or Bi, HSE06 without spin–orbit coupling missed the measured gap by 0.5 eV on average, and was usually too wide.", "Coordinates of k are in the reciprocal axes of the conventional cell.", "The remaining notes are on the crystal's structure and ground state.", "The gap in r²SCAN+rVV10 is typically 20 to 30% too narrow, by our tests.", "With spin–orbit coupling a gap in r²SCAN+rVV10 is usually too narrow, so it needn't be nearer the real one than the gap without."], "caution": "Some of these results are doubtful; see the notes after them.", "values": {"refractive_index_at_long_wavelengths": 2.33, "electronic_permittivity": 5.44, "refractive_index_at_589_nm": 2.46, "refractive_index_at_589_nm_by_polarisation": {"along a": 2.42, "along b": 2.46, "along c": 2.49}, "birefringence_at_long_wavelengths": 0.053, "birefringence_at_589_nm": 0.063, "abbe_number": 13, "onset_of_direct_absorption_at_1_per_μm_eV": 3.6, "onset_above_band_gap_eV": 0.13, "onset_of_direct_absorption_at_10_per_μm_eV": 3.71, "direct_absorption_at_589_nm_per_μm": 0, "efficiency_of_an_ideal_solar_cell_0.5_μm_thick_by_direct_absorption_percent": 0.8}, "structure": {"cell": {"a": 5.457, "b": 9.41, "c": 5.064}, "sites": [["Tl", "4a", 0.025, 0.1455, 0], ["Ge", "4a", 0.0775, 0.5851, 0.0348], ["O", "4a", 0.0283, 0.2456, 0.4665], ["N", "4a", 0.1099, 0.5616, 0.3974]], "relaxed_in": "r²SCAN+rVV10", "starting_structure": "a calculated one from the Open Quantum Materials Database"}, "ground_state": {"method": "r²SCAN+rVV10", "program": "dft", "energy_above_hull_meV_per_atom": 12, "magnetic_order": "none"}, "notes_on_the_results": {"notes": ["Every transition is moved up by 0.53 eV, which makes the least direct gap 3.60 eV, as in HSE06. The band gap in HSE06 is 3.47 eV, and without phonons nothing is absorbed between the two.", "The transition across r²SCAN+rVV10's least direct gap, at a point near k = (0.38, 0.5, 0.4), is allowed: its Kane energy 2|p|²/m is 2.63 eV, as a mean over polarisations (3.2 along a, 0.00 along b and 4.7 along c).", "Some polarisation reaches 1 per μm at 3.60 eV, and at 3.76 eV all of them do, a spread of 0.16 eV. By axis, it is first reached at 3.60 eV along a, 3.76 eV along b and 3.60 eV along c.", "Up to 11 eV, the mean ε₂, smoothed by 0.1 eV, has peaks of 8.7 at 5.1 eV, 4.7 at 7.6 eV and 4.9 at 9.1 eV.", "Spin–orbit coupling, which is left out, narrows the least direct gap by 0.16 eV, and may move the onsets by as much."]}, "run_times": {"this_property": ["HSE06 single point with band energies (16 atoms, 54 k-points, bands at 11 k-points): 81 s on 16 vCPUs (Intel Xeon).", "r²SCAN+rVV10 single point with independent-particle optics (16 atoms, 64 k-points, 130 bands, k·p interpolation between the k-points): 97 s on 4 vCPUs (Intel Xeon).", "r²SCAN+rVV10 single point with independent-particle optics (16 atoms, 64 k-points, 1 k-point for the optics, 27 empty bands): 66 s on 4 vCPUs (Intel Xeon).", "Together these used 32 vCPU-minutes."]}}